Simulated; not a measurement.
{"formula": "Cu2GeSiAs4", "space_group": "I-4", "property": "Bader charges", "method": {"name": "r²SCAN, with Bader's analysis of the density", "program": "our DFT code", "known_error": "In our tests on over 100 crystals, our DFT code's and VASP's mean charges of an element differed by 0.01 e in the median, and by about 0.3 e at most, in perchlorates, where our DFT code's match a calculation with all the electrons."}, "notes": ["A Bader charge is not an oxidation state: in a salt it's usually smaller, and in an alloy it also counts how the atoms share the space.", "Our own script averages the atoms' charges, and gives any maximum of the density on a bond between two like atoms of a non-metal or metalloid to those atoms.", "Electrons between the atoms, as in an electride, count as an atom's unless the density has a maximum there."], "structure": {"cell": {"a": 5.553, "c": 10.791}, "sites": [["Cu", "2a", 0, 0, 0], ["Cu", "2c", 0, 0.5, 0.25], ["Ge", "2b", 0, 0, 0.5], ["Si", "2d", 0, 0.5, 0.75], ["As", "8g", 0.2402, 0.2431, 0.1282]], "relaxed_in": "r²SCAN", "starting_structure": "a calculated one from the Open Quantum Materials Database"}, "values": {"mean_charges_e": {"Cu": 0.23, "Ge": 0.46, "Si": 1.12, "As": -0.51}, "mean_basin_volumes_Å3": {"Cu": 15.4, "Ge": 19.4, "Si": 14.6, "As": 25.4}}, "ground_state": {"method": "r²SCAN", "program": "our DFT code", "energy_above_hull_meV_per_atom": 40, "magnetic_order": "none"}, "run_times": {"this_property": ["Our DFT code, r²SCAN single point with Bader charges (8 atoms, 600 k-points): 27 s on 4 vCPUs (AMD EPYC)."]}}